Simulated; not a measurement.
{"formula": "Ca3Ga2Ge3", "space_group": "Cmcm", "property": "Bader charges", "method": {"name": "r²SCAN, with Bader's analysis of the density", "program": "our DFT code", "known_error": "In our tests on over 100 crystals, our DFT code's and VASP's mean charges of an element differed by 0.01 e in the median, and by about 0.3 e at most, in perchlorates, where our DFT code's match a calculation with all the electrons."}, "notes": ["Sites are numbered by element in the order of the structure's list, and are given only where an element's atoms differ by 0.05 e or more.", "A Bader charge is not an oxidation state: in a salt it's usually smaller, and in an alloy it also counts how the atoms share the space.", "Our own script averages the atoms' charges, and gives any maximum of the density on a bond between two like atoms of a non-metal or metalloid to those atoms.", "Electrons between the atoms, as in an electride, count as an atom's unless the density has a maximum there."], "values": {"mean_charges_e": {"Ca": 1.36, "Ga": -0.5, "Ge": -1.03}, "charges_of_unlike_sites_e": {"Ca1": 1.32, "Ca2": 1.38, "Ge1": -1.44, "Ge2": -0.82}, "mean_basin_volumes_Å3": {"Ca": 14.8, "Ga": 24.5, "Ge": 30.2}}, "structure": {"cell": {"a": 4.281, "b": 11.442, "c": 15.041}, "sites": [["Ca", "4c", 0, 0.0466, 0.25], ["Ca", "8f", 0, 0.3436, 0.1081], ["Ga", "8f", 0, 0.3801, 0.6258], ["Ge", "4c", 0, 0.7721, 0.25], ["Ge", "8f", 0, 0.096, 0.0373]], "relaxed_in": "r²SCAN", "starting_structure": "a calculated one from the Alexandria database"}, "ground_state": {"method": "r²SCAN", "program": "our DFT code", "energy_above_hull_meV_per_atom": 87, "magnetic_order": "none"}, "run_times": {"this_property": ["Our DFT code, r²SCAN single point with Bader charges (16 atoms, 288 k-points): 23 s on 16 vCPUs (Intel Xeon)."]}}